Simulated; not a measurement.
{"formula": "Ag2TeO3", "space_group": "P2_1/c", "property": "point defect", "of": {"defect": "interstitial Ag"}, "method": {"name": "r²SCAN supercell at one k-point, searched from several starting structures in PBEsol, corrected for its size, and set against HSE06's band edges", "program": "VASP 6.6.1, with our DFT code for the band edges and the permittivity, and pydefect 0.10.1 for the correction"}, "notes": ["Charges from +3 to −1 were calculated, in a supercell of 96 atoms whose images lie 11.8 Å apart. There, at one mean-value k-point, away from Γ, VASP relaxed nine defect structures with PBEsol, and then, with r²SCAN, the best at each charge that the defect held. A relaxation stops, often at its first step in the second functional, once it is predicted to gain under 4 meV more in the first or 8 meV in the second, and that gain is counted. One that runs out of steps may have up to 50 meV left. The size correction (after Kumagai and Oba) uses a static permittivity of 10.0 to 13.6 by axis.", "The band edges are HSE06's, by our DFT code, 3.1 eV apart. Aligned by the mean electrostatic potential, HSE06's valence-band top lies 0.80 eV below r²SCAN's, and its conduction-band bottom 0.32 eV above r²SCAN's, whose gap is 2.00 eV with the supercell's settings. These values leave out spin–orbit coupling, which narrows the ground state's gap by 0.03 eV. Unless it is said below, a deep level stays put while those edges move, so its depth changes by that edge's shift.", "Only its likeliest places were calculated, so a lower one may have been missed. Only the nearest neighbours are listed, so longer bonds may be left out.", "The remaining notes are on the crystal's structure and ground state.", "r²SCAN puts Cu's and Ag's filled d levels too high, so such a compound's gap is typically 0.8 to 1.5 eV too narrow, and can close."], "caution": "Some of these results are doubtful; see the notes after them.", "structure": {"cell": {"a": 4.912, "b": 10.467, "c": 7.149, "beta": 93.43}, "sites": [["Ag", "4e", 0.2635, 0.0737, 0.3861], ["Ag", "4e", 0.2625, 0.7521, 0.8867], ["Te", "4e", 0.2427, 0.0978, 0.8642], ["O", "4e", 0.1409, 0.611, 0.6277], ["O", "4e", 0.2424, 0.531, 0.1799], ["O", "4e", 0.2753, 0.2377, 0.6997]], "relaxed_in": "r²SCAN", "starting_structure": "a measured one from the Crystallography Open Database"}, "values": {"stable_charges": null, "transition_levels": null, "formation_energy_with_fermi_level_at_valence_band_top_eV": null, "formation_energy_with_fermi_level_in_mid_gap_eV": null}, "ground_state": {"method": "r²SCAN", "program": "our DFT code", "energy_above_hull_meV_per_atom": 32, "magnetic_order": "none"}, "notes_on_the_results": {"notes": ["The defect's levels aren't settled, since at a charge of +3, 0 and −1 the whole cell rearranged. Started from the same rearrangement, the perfect supercell gains nothing that matters in PBEsol, so the rearrangement is the defect's own, and reaches too far for this cell.", "The study goes on without counting those runs of the defect, so none of the numbers below is settled. That leaves no calculated state at a charge of +3, 0 and −1, though one there may be stable. It may lie far lower, so any formation energy below may be far too high, and any charge beyond those that were calculated is a guess. As the Fermi level rises through the gap, the defect's charge goes from +1 to 0. (+1/0) isn't settled: at a charge of 0, not every starting structure settled in the search for a distortion that traps its electron. It isn't known whether the defect can turn negative.", "At a charge of +1, it has 2 O at 2.11 Å, and one Ag atom has moved 1.5 Å away from it.", "Formation energy, not settled: 1.00 eV with the Fermi level in mid-gap (−0.56 eV at the valence-band top and 2.46 eV or less at the conduction-band bottom), with a chemical potential, counted from the element at 0 K, of −0.01 eV for Ag, in equilibrium with solid TeO₂ from the Materials Project, solid Ag₁₃O₆Te (structure by analogy) and solid AgTeO₃ from the Materials Project. By these energies the crystal can't form from O₂ at 1000 K and 1 bar (−1.10 eV for O), so, of the growths that its competing phases allow, the one that needs the least of that gas is taken, whether or not it is the best. Where the energy is below zero, the defect would form until it had moved the Fermi level. These energies put the crystal 32 meV per atom above its competing phases of other formulas, so it is taken as level with them, which narrows the chemical potentials' range or fixes them.", "At a charge of +3, 0 and −1 at least one starting structure didn't settle, or rearranged the whole cell, and is left out. Where Ag has a partly filled d or f shell, its levels are less sure, since r²SCAN misplaces such a shell.", "These further numbers aren't settled. States at a charge of 0 and −1 aren't counted, since the whole cell rearranged. A state at a charge of +3 isn't counted, since the whole cell rearranged, and some of the charge is in a band. If they are counted, then by r²SCAN's own states, at +3, +1, 0 and −1, (+1/−1) lies 0.80 eV below the conduction-band bottom, the metastable (+1/0) lies 0.52 eV below the conduction-band bottom, the uncounted state at a charge of +3 misses being stable by 0.92 eV and the uncounted state at a charge of 0 misses being stable by 0.28 eV. A carrier in a wide orbital is counted from its band edge there, and moves with it from r²SCAN to HSE06. The energy of a hole in a wide orbital depends on the cell. At its one k-point, the perfect crystal's highest filled level lies 0.06 eV below the valence-band top. At a charge of 0 the search for a trapped electron found one that is bound by 0.57 eV, but only 19% of it lies on its leading atom. The distortion that traps the electron costs 0.59 eV, so that its light would peak at 1.96 eV."], "on_the_method": {"known_error": "This sort of defect wasn't checked systematically, but donors' levels deeper than 0.1 eV were 0.4 eV from measured ones on average, and anion vacancies' 0.6 eV; formation energies were 0.5 eV off for Schottky and Frenkel pairs, nearly all in halides, and a like calculation of neutral oxygen vacancies was 0.8 eV off."}}, "run_times": {"this_property": ["Our DFT code, r²SCAN single point (24 atoms, 36 k-points): 12 s on 4 vCPUs (AMD EPYC 9R45).", "Our DFT code, HSE06 single point with band energies (24 atoms, 45 k-points, bands at 1 k-point): 5.6 min on 16 vCPUs (AMD EPYC).", "Our DFT code, r²SCAN single point with band energies (24 atoms, 72 k-points, bands at 4 k-points): 14 s on 16 vCPUs (AMD EPYC).", "Our DFT code, r²SCAN DFPT Γ-point phonons, permittivity and Born charges with their ground state (24 atoms, 48 k-points, further k-points of its own for the field's response): 2.0 min on 16 vCPUs (Intel Xeon).", "pydefect, finite-size charge corrections, 17 runs: 2 to 4 s each on 4 vCPUs, summing to 44 s.", "Its runs, timed or not, include those on the perfect crystal, and any on an element, but not those behind its hull of competing phases."]}}